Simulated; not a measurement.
{"series": "Crystals of Ga with 2 ligands bound by 1 C, 1 ligand bound by 2 N", "what_changes": "the ligands, or the crystal's form", "about": "These values are gathered from the members' own records, and the series may have further members that aren't given here. A pair of members is compared in the methods that have both. The methods disagree on it if two put it in opposite orders, each by more than any stated margin, and it's otherwise too close to tell if one is within that margin. Signs are counted likewise. A percentage is null where the mean size is within the margin. Agreement between methods doesn't show that they're right.", "quantities": [{"quantity": "the static energy of sublimation, in kJ/mol", "methods_and_checks": ["Plane-wave PAW DFT in VASP 6.6.1, at 520 eV, without spin–orbit coupling. rev-vdW-DF2 relaxed the crystal, with its cell and in its starting symmetry unless a mode at Γ proved clearly unstable, and the free molecule. r²SCAN-D4, r²SCAN+rVV10 and, in all but the dearest crystals, PBE0-D4 are single points on those structures. The compound is taken to stay this crystal and to evaporate whole: melting, other crystal forms, the loss of a ligand and decomposition weren't calculated, so a value doesn't show that it can be sublimed. In a check against measurements, rev-vdW-DF2 met our marks for enthalpies and temperatures, but missed our mark for changes between like compounds. They're mostly halides, carbonyls, cyclopentadienyls and β-diketonates, with no amide or alkoxide. Some vibrations, single points and gases' shapes were redone after its first scores. On 69 measured crystals the enthalpy's mean error was 13% in rev-vdW-DF2, 13% in r²SCAN-D4, 19% in r²SCAN+rVV10 and 11% in PBE0-D4, with biases of +8%, +3%, +17% and +3%. Part of that is the measurements', as two of one compound differ by 13% on average, in the 39 that have several. In rev-vdW-DF2 the change between 92 like pairs was off by 14 kJ/mol (81% of its mean size), with the right sign in 40 of the 53 changes of 10 kJ/mol or more. On 29, the kelvins at which a measured pressure is reached were off by 8%, 12%, 8% and 12%, in that order of methods, and the pressures by a mean 1.0, 1.6, 1.0 and 1.7 powers of ten. For the 16 metal-organics, hypothetical packings included, log10 of the calculated pressure over the measured one averaged +1.2, +1.9, +0.1 and +2.4, and 9 M(acac)3's entropies of sublimation were 12 to 20% too high, which r²SCAN+rVV10's high enthalpies offset. Hypothetical packings were off by 24% in 25 enthalpies and 15% in 6 temperatures, in rev-vdW-DF2. The worst temperature, ZrBr4's, was off by -44%."], "members": [{"member": "Ga(C7H11N2)(Me)2 (C7H11N2 is CN(C)Cc1ccc[n-]1; Me is [CH3-]) in P2_1/c, hypothetical, packed as its analogue in COD 4310739", "rev-vdW-DF2": 94.9, "r²SCAN-D4": 93.8, "r²SCAN+rVV10": 100.1, "PBE0-D4": 94.1}, {"member": "Ga(C7H13N2)(Me)2 (C7H13N2 is CN=C(C)C=C(C)[N-]C; Me is [CH3-]) in Pmmn, hypothetical, packed as its analogue in COD 7022947", "rev-vdW-DF2": 102.0, "r²SCAN-D4": 98.0, "r²SCAN+rVV10": 106.0, "PBE0-D4": 95.4}, {"member": "Ga(C9H15N2)(Me)2 (C9H15N2 is CC(C)(C)NCc1ccc[n-]1; Me is [CH3-]) in P2_1/c, hypothetical, packed as its analogue in COD 7016215", "rev-vdW-DF2": 115.6, "r²SCAN-D4": 111.5, "r²SCAN+rVV10": 119.7, "PBE0-D4": 112.9}, {"member": "Ga(C12H22N3)(Me)2 (C12H22N3 is CN(C)Cc1ccc(CNC(C)(C)C)[n-]1; Me is [CH3-]) in P2_1/c, hypothetical, packed as its analogue in COD 7023289", "note": "In the gas Ga–N is over 6% from the crystal's length, so the molecule's own bonding changes as it leaves.", "rev-vdW-DF2": 122.4, "r²SCAN-D4": 114.2, "r²SCAN+rVV10": 126.5, "PBE0-D4": 112.1}, {"member": "Ga(C13H25N2)(Me)2 (C13H25N2 is CC(=CC(C)=NC(C)(C)C)[N-]C(C)(C)C; Me is [CH3-]) in Fdd2, hypothetical, packed as its analogue in COD 7022948", "rev-vdW-DF2": 115.0, "r²SCAN-D4": 103.3, "r²SCAN+rVV10": 116.3, "PBE0-D4": 98.4}, {"member": "Ga(C14H26N3)(Me)2 (C14H26N3 is CC(C)(C)NCc1ccc(CNC(C)(C)C)[n-]1; Me is [CH3-]) in P-1, hypothetical, packed as its analogue in COD 7016220", "rev-vdW-DF2": 137.6, "r²SCAN-D4": 128.3, "r²SCAN+rVV10": 141.7, "PBE0-D4": 125.5}, {"member": "Ga(C14H23N2O2)(Me)2 (C14H23N2O2 is CC(C1=NC(C(C)C)CO1)=C1[N-]C(C(C)C)CO1; Me is [CH3-]) in P2_12_12_1, hypothetical, packed as its analogue in COD 4062660", "rev-vdW-DF2": 118.2, "r²SCAN-D4": 107.1, "r²SCAN+rVV10": 120.6, "PBE0-D4": 105.3}, {"member": "Ga(C11H22N3Si2)(Me)2 (C11H22N3Si2 is C[Si](C)(C)[N-]c1cccc(N[Si](C)(C)C)n1; Me is [CH3-]) in P2_1/c, hypothetical, packed as its analogue in COD 7049785", "rev-vdW-DF2": 117.4, "r²SCAN-D4": 110.5, "r²SCAN+rVV10": 118.8, "PBE0-D4": 112.7}, {"member": "Ga(C13H30N3S)(Me)2 (C13H30N3S is CC(C)(C)N=S(C)(=NC(C)(C)C)[N-]C(C)(C)C; Me is [CH3-]) in P2_1/c, hypothetical, packed as its analogue in COD 4320428", "rev-vdW-DF2": 110.2, "r²SCAN-D4": 99.4, "r²SCAN+rVV10": 112.8, "PBE0-D4": 96.4}, {"member": "Ga(C14H26N3)(Et)2 (C14H26N3 is CC(C)(C)NCc1ccc(CNC(C)(C)C)[n-]1; Et is C[CH2-]) in P2_1/c, hypothetical, packed as its analogue in COD 7016223", "note": "In the gas Ga–N is over 6% from the crystal's length, so the molecule's own bonding changes as it leaves.", "rev-vdW-DF2": 150.7, "r²SCAN-D4": 140.1, "r²SCAN+rVV10": 157.7, "PBE0-D4": 132.3}, {"member": "Ga(C17H30N3)(Me)2 (C17H30N3 is C1CCC(N=C([N-]C2CCCCC2)N2CCCC2)CC1; Me is [CH3-]) in Pbcn, hypothetical, packed as its analogue in COD 2228429", "rev-vdW-DF2": 144.0, "r²SCAN-D4": 126.3, "r²SCAN+rVV10": 145.4, "PBE0-D4": 122.7}, {"member": "Ga(C17H32N3)(Me)2 (C17H32N3 is CCN(CC)C(=NC1CCCCC1)[N-]C1CCCCC1; Me is [CH3-]) in C2/c, hypothetical, packed as its analogue in COD 7226851", "rev-vdW-DF2": 137.9, "r²SCAN-D4": 123.6, "r²SCAN+rVV10": 141.1, "PBE0-D4": 118.4}, {"member": "Ga(C13H25N2)(C4H9)2 (C13H25N2 is CC(=CC(C)=NC(C)(C)C)[N-]C(C)(C)C; C4H9 is [CH2-]C(C)C) in P2_1/c, hypothetical, packed as its analogue in COD 7022949", "rev-vdW-DF2": 135.8, "r²SCAN-D4": 119.6, "r²SCAN+rVV10": 138.9, "PBE0-D4": 111.0}], "agreement": {"margin": 2.0, "all methods": {"on_each_member's_sign": {"agree": 13, "disagree": 0}, "on_each_pair's_order": {"agree": 63, "disagree": 2, "too_close_to_tell": 13}}, "r²SCAN-D4 against rev-vdW-DF2": {"on_each_member's_sign": {"agree": 13, "disagree": 0}, "on_each_pair's_order": {"agree": 70, "disagree": 1, "too_close_to_tell": 7}, "mean_difference": -9.69, "mean_absolute_difference_as_percent_of_the_mean_size": 7.9, "mean_absolute_difference_in_changes_between_members_as_percent_of_their_mean_size": 29.0}, "r²SCAN+rVV10 against rev-vdW-DF2": {"on_each_member's_sign": {"agree": 13, "disagree": 0}, "on_each_pair's_order": {"agree": 72, "disagree": 0, "too_close_to_tell": 6}, "mean_difference": 3.38, "mean_absolute_difference_as_percent_of_the_mean_size": 2.7, "mean_absolute_difference_in_changes_between_members_as_percent_of_their_mean_size": 9.5}, "PBE0-D4 against rev-vdW-DF2": {"on_each_member's_sign": {"agree": 13, "disagree": 0}, "on_each_pair's_order": {"agree": 63, "disagree": 2, "too_close_to_tell": 13}, "mean_difference": -12.7, "mean_absolute_difference_as_percent_of_the_mean_size": 10.3, "mean_absolute_difference_in_changes_between_members_as_percent_of_their_mean_size": 45.0}}}]}